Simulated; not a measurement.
{"formula": "Si", "space_group": "Fd-3m", "property": "relaxed structure and ground state", "method": {"name": "r²SCAN0", "program": "dft", "in_general": "The crystal is relaxed with density functional theory in a plane-wave PAW code, using r²SCAN0, a hybrid of r²SCAN with a quarter of exact exchange, with spin. DFT starts from a learned potential's guess (PET-MAD or PET-OMat) where that lies near the starting structure, and from the starting structure too where the guess goes far. A few collinear magnetic orders are tried wherever a moment survives, and the relaxation keeps the starting symmetry unless such an order lowers it. All this is at 0 K, for perfectly ordered crystals, without zero-point energy, spin–orbit coupling, a Hubbard U or long-range dispersion forces. Here r²SCAN relaxes each crystal first and searches its magnetic orders. r²SCAN0 then relaxes it again on a coarser k-mesh, and its energy is corrected to the usual mesh by the change that r²SCAN shows between the two. In HSE06, where we tested it, that leaves an error of about 2 meV per atom in an insulator, and up to 20 in a metal. Where both functionals give a crystal no moments and a gap of over 0.15 eV, and r²SCAN shows that the coarser mesh displaces its structure, that is corrected in the same way."}, "structure": {"origin_choice": 2, "cell": {"a": 5.427}, "sites": [["Si", "8a", 0.125, 0.125, 0.125]], "relaxed_in": "r²SCAN0", "starting_structure": "a measured one from the Crystallography Open Database", "before_relaxation": {"space_group": "Fd-3m", "origin_choice": 2, "cell": {"a": 5.431}, "sites": [["Si", "8a", 0.125, 0.125, 0.125]]}}, "values": {"volume_Å3_per_atom": 19.98, "density_g_per_cm3": 2.33, "formation_energy_eV_per_atom": 0.0, "band_gap_eV": 1.85, "least_direct_gap_eV": 4.03, "magnetic_order": "none"}, "measured": ["Measured at an unlisted temperature: a = 5.431 Å (Nyman et al., Journal of the American Chemical Society, 2009; COD 4104917). The relaxed volume is 0.2% smaller."], "notes_on_the_results": {"notes": ["Relaxed Si: space group Fd-3m, 2 atoms in the primitive cell, 19.98 Å³ per atom, 2.33 g/cm³", "Neighbours: Si has 4 Si at 2.35 Å [tetrahedron].", "Formation energy: 0.000 eV per atom, from Si (space group Fd-3m).", "Magnetism: no moments.", "r²SCAN had relaxed the crystal to 20.17 Å³ per atom.", "Band gap (r²SCAN0): 1.85 eV, indirect, from Γ to a point near k = (0.86, 0, 0). The least direct gap is 4.03 eV, at Γ. On this structure r²SCAN's gap is 0.76 eV, and its least direct gap is 2.74 eV. Here k is in the reciprocal axes of the conventional cell."]}, "run_times": {"this_calculation": ["r²SCAN single point, 4 runs (2 atoms): from 1 s (6×6×6 k-mesh, spin-polarised) to 1 s (6×6×6 k-mesh) on 4 vCPUs (Intel Xeon), summing to 4 s.", "r²SCAN relaxation (2 atoms, 432 k-points, 3 steps): 2 s on 4 vCPUs (Intel Xeon).", "r²SCAN0 relaxation (2 atoms, 6×6×6 k-mesh, 4 steps): 16 s on 16 vCPUs (Intel Xeon).", "r²SCAN single point with band energies, 2 runs (2 atoms, 8×8×8 k-mesh): 2 s (bands at 8 k-points) and 3 s (bands at 109 k-points) on 4 vCPUs (Intel Xeon).", "r²SCAN0 single point (2 atoms, 7×7×7 k-mesh): 4 s on 16 vCPUs (Intel Xeon).", "r²SCAN0 single point with band energies (2 atoms, 7×7×7 k-mesh, bands at 2 k-points): 18 s on 16 vCPUs (Intel Xeon).", "Together these used 11 vCPU-minutes."]}}